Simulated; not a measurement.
{"formula": "Nb2Cu3Zn", "space_group": "P6_3/mmc", "property": "magnetic moments under pressure", "method": {"name": "r²SCAN, from cells of slightly less and more volume with the shape and atoms relaxed, at 0 K", "program": "dft", "known_error": "In our tests of r²SCAN on three strongly magnetic metals, the net moment's fall with pressure was within 12% of the measured one in two of them, but three times too small in YFe₂, and in 29 crystals whose d ln m/d ln V was 1 or more, another meta-GGA found no magnetic order in half, and typically differed by a factor of two in the rest."}, "notes": ["The remaining notes are on the crystal's structure and ground state.", "r²SCAN can give a metal moments that are too large, or that the real one lacks, and can choose the wrong order."], "values": {"log_moment_slope_with_log_volume": 0.71, "hydrostatic_bulk_modulus_GPa": 172}, "structure": {"cell": {"a": 4.946, "c": 7.881}, "sites": [["Nb", "4f", "1/3", "2/3", 0.0624], ["Cu", "6h", 0.8294, 0.6588, 0.25], ["Zn", "2a", 0, 0, 0]], "relaxed_in": "r²SCAN", "starting_structure": "a calculated one from the Alexandria database"}, "ground_state": {"method": "r²SCAN", "program": "dft", "energy_above_hull_meV_per_atom": 65, "magnetic_order": "ferromagnetic"}, "notes_on_the_results": {"notes": ["With 2% less and more volume (steps of 0.02 in ln V), and the shape and atoms relaxed, in the same magnetic order, the pressure changes by +3.61 and −3.29 GPa, which is a bulk modulus of 172 GPa. Each 1% of volume changes a by 0.34% and c by 0.31%.", "The integral of the spin density's size, which is 0.40 μB per atom, changes by −1.38% when squeezed and by +1.46% when stretched, so d ln m/d ln V is 0.71. The net moment changes by −0.022 and +0.023 μB per formula unit."]}, "run_times": {"this_property": ["r²SCAN relaxation in a fixed cell, 5 runs (12 atoms, 700 k-points, spin-polarised): from 20 s to 54 s (both of those: 3 steps) on 16 vCPUs (Intel Xeon), summing to 2.9 min."]}}